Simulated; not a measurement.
{"formula": "Hf2GaSb3", "space_group": "P-4m2", "property": "surface energy and work function", "of": {"face": "(1 0 0)", "terminations": ["HfGaSb, with HfSb2 at 1.95 Å beneath it as cut", "HfSb2, with HfGaSb at 1.95 Å beneath it as cut"]}, "method": {"name": "r²SCAN on a slab", "program": "dft", "known_error": "In our r²SCAN tests, work functions were 0.2 eV too low on average and up to 0.7 (37 faces of 16 crystals), and five elements' mean surface energies within 21% of measurement; compounds' are untested."}, "notes": ["The surface stress is rough: in our test on one face of a metal, it went from 0.8 to 1.9 N/m with the mesh and the thickness.", "The cut breaks 14.7 Hf–Sb (2.97 to 2.99 Å), 5.9 Ga–Sb (2.76 Å) and 2.9 Hf–Ga (2.99 Å) bonds per nm², for the two new faces together.", "The slab's two sides differ, so its energy and stress are their means, and any pair of numbers is in the order of the terminations.", "The slab is bare and stoichiometric. A learned potential (PET-OMat) chose its cut and starting positions, from which r²SCAN relaxed it, with its middle held. A reconstruction may have been missed, and no other thickness was tried.", "The values leave out spin–orbit coupling."], "values": {"mean_surface_energy_J_per_m2": 1.27, "work_function_eV": [4.22, 4.35], "mean_tensile_surface_stress_averaged_over_directions_N_per_m": 0.9, "outer_atoms_move_out_from_slab_middle_A": [{"Hf": -0.17, "Ga": 0.17, "Sb": 0.01}, {"Hf": -0.26, "Sb": {"least": -0.04, "greatest": 0.17}}]}, "structure": {"cell": {"a": 3.908, "c": 8.686}, "sites": [["Hf", "2g", 0, 0.5, 0.2605], ["Ga", "1a", 0, 0, 0], ["Sb", "1b", 0.5, 0.5, 0], ["Sb", "2g", 0, 0.5, 0.6151]], "relaxed_in": "r²SCAN", "starting_structure": "a calculated one from the Materials Project", "slab": {"atoms": 24, "thickness_A": 15.6, "surface_cell": {"a": 3.91, "b": 8.69, "gamma": 90.0}}}, "ground_state": {"method": "r²SCAN", "program": "dft", "energy_above_hull_meV_per_atom": 0, "magnetic_order": "none"}, "notes_on_the_results": {"notes": ["Another cut of this face gives 1.2 J/m².", "Another cut of this face gives 1.25 J/m²."]}, "run_times": {"this_property": ["The learned potential PET-OMat, first guess at the structure, which DFT may not use (6 atoms): 6 s on 4 vCPUs (AMD EPYC).", "The learned potential PET-OMat, screening and relaxations of candidate slabs, 3 runs (at most 112 atoms): from 33 s (1 face) to 2.1 min (12 faces) on 16 vCPUs, summing to 3.2 min.", "r²SCAN relaxation in a fixed cell, 6 runs (cell with vacuum): from 18 s (12 atoms, 100 k-points, 5 steps) to 3.1 min (48 atoms, 25 k-points, 7 steps) on 16 vCPUs (AMD EPYC), summing to 11 min.", "r²SCAN single point, 4 runs: from 26 s (6 atoms, 1,568 k-points) to 84 s (6 atoms, 1,596 k-points) on 4 vCPUs (AMD EPYC), summing to 3.8 min.", "r²SCAN single point, 8 runs: from 29 s (12 atoms, 833 k-points) to 2.6 min (48 atoms, 56 k-points, cell with vacuum) on 16 vCPUs (AMD EPYC), summing to 11 min.", "Together these used 6.8 vCPU-hours.", "These runs were for 6 cuts of its faces together."]}}